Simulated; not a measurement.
{"material": "amorphous Al₅₇Si₃₇Zr₆ oxide", "family": "amorphous high-κ oxides", "design": {"base": "Al", "second": "Si", "second_percent": 37, "third": "Zr", "third_percent": 6, "fourth": null, "fourth_percent": 0, "nitrogen": 0}, "nominal_atomic_percent": {"Al": 20.99, "O": 63.17, "Si": 13.63, "Zr": 2.21}, "method": "The learned potential PET-MAD-S 1.6 cooled 6 melts of about 101 atoms (starting temperature 3500 to 4200 K) at 76 to 92 K/ps, with its pressure corrected to DFT's, to 45% of their starting temperature, and then to 300 K in a few ps. r²SCAN+rVV10 then relaxed each glass's atoms and volume at 0 K. Springs kept the hot anions from pairing. So fast a quench leaves more disorder than a real glass has, and the composition may really crystallise or unmix. VASP then calculated the cells in r²SCAN+rVV10 at one k-point, without spin. A cell counts as relaxed if no force is over 0.15 eV/Å. A learned potential proposes how the ions follow a strain or a field, and directions in which it slides are pinned. That can leave one cell's modulus a fifth too high. The moduli are Voigt's averages, an upper bound. Neighbours are counted within 1.32 times the cation's usual distance to its three nearest anions, and their means are over the cations. The mean bond length averages each kind of bond's median. The formation energy is from the elements' crystals and molecules, whose runs had their own cutoff and k-meshes, with no correction. The electrons' responses are plain r²SCAN's. The spectrum is of independent electrons on a finer mesh, with the empty bands raised by HSE06's shift. Tauc's line is fitted where α is 30,000 to 200,000 per cm, and no gap is given where it ends well below the cells' lowest transitions. The index is at 633 nm, from ε∞ in a finite field, with that spectrum's dispersion.", "check_against_measurements": {"summary": "Against measurements on dense films and bulk glasses of oxides and oxynitrides, this method's mean error, and its root-mean-square error in a change, were: density 1% low and 5% (45 cases); Young's modulus 18% low and 21% (29 cases); index 1% high and 3% (34 cases); dielectric constant κ 3% low and 37% (76 cases); Tauc gap 13% low and 23% (31 cases, and 1 with no value). Over amorphous materials of all sorts, they were 1% high and 2% for 50 bond lengths, and 1% high and 13% for 53 coordination numbers. No formation energy or thermal conductivity was compared.", "properties": {"density": {"bar": "met", "least_change_taken_as_resolved": "12%"}, "Young's modulus": {"bar": "missed, with an error in a change of 21% (23% among films), against a bar of 11% and 64% for predicting no change", "least_change_taken_as_resolved": "26%"}, "refractive index": {"bar": "missed, with an error in a change of 4.1% among films, against a bar of 3.5% and 19% for predicting no change", "least_change_taken_as_resolved": "7%"}, "dielectric constant κ": {"bar": "missed, with an error in a change of 37% (45% among films), against a bar of 15% and 90% for predicting no change", "least_change_taken_as_resolved": "57%"}, "Tauc gap": {"bar": "missed, with an error in a change of 23%, against a bar of 9% and 39% for predicting no change", "least_change_taken_as_resolved": "26%"}, "mean bond length": {"bar": "missed, with an error in a change of 2.7% among films, against a bar of 2% and 22% for predicting no change", "least_change_taken_as_resolved": "4%"}, "mean coordination number": {"bar": "missed, with an error in a change of 13% (15% among films), against a bar of 10% and 69% for predicting no change", "least_change_taken_as_resolved": "17%"}}}, "density_g_per_cm3": {"mean": 2.973, "standard_error": 0.051, "cells": 6}, "youngs_modulus_gpa": {"mean": 113.189, "standard_error": 6.11, "cells": 6}, "refractive_index": {"mean": 1.624, "standard_error": 0.014, "cells": 4}, "static_dielectric_constant": {"mean": 7.065, "standard_error": 0.425, "cells": 4}, "tauc_gap_ev": {"mean": 5.718, "standard_error": 0.108, "cells": 4}, "mean_coordination": {"mean": 4.415, "standard_error": 0.026, "cells": 6}, "mean_bond_length_angstrom": {"mean": 1.772, "standard_error": 0.004, "cells": 6}, "formation_energy_ev_per_atom": {"mean": -3.117, "standard_error": 0.007, "cells": 6}, "reuss_lower_bound_on_youngs_modulus_gpa": 96.229, "neighbours": {"Al": {"O": {"number": 4.477, "median_distance_angstrom": 1.801}}, "O": {"Al": {"number": 1.492, "median_distance_angstrom": 1.801}, "Si": {"number": 0.87, "median_distance_angstrom": 1.627}, "Zr": {"number": 0.214, "median_distance_angstrom": 2.155}}, "Si": {"O": {"number": 4.024, "median_distance_angstrom": 1.627}}, "Zr": {"O": {"number": 6.308, "median_distance_angstrom": 2.155}}}, "spectrum": {"note": "Near and below the gap it includes the defect states that so fast a quench leaves.", "photon_energy_ev": [4.7, 5.2, 5.7, 6.2, 6.7, 7.2, 7.7, 8.2, 8.7], "epsilon_2": [0.0, 0.0, 0.01, 0.048, 0.216, 0.427, 0.7, 0.874, 1.062]}, "notes_on_the_results": {"remarks": ["HSE06's highest filled and lowest empty levels at Γ, which may be a defect's, lie 5.49, 5.77, 5.73, 5.39 eV apart in the cells. It puts the six levels on each side of the gap 1.24 eV further apart, on average, than r²SCAN does.", "Tauc's line is fitted to the cells' mean r²SCAN spectrum of independent electrons, raised by that much, where α is 30,000 to 200,000 cm⁻¹. α first reaches 10,000 cm⁻¹ at 6.30 eV and 100,000 cm⁻¹ at 7.30 eV.", "The cells' own indices are 1.587, 1.615, 1.643, 1.651, and those cells' mean density is 2.931 g/cm³."]}, "run_times": ["melt and quench on the learned potential PET-MAD-S 1.6 (with VASP's single points, to correct its pressure), 6 runs (98 to 103 atoms): 5,318 to 6,305 s each on 4 vCPUs (AMD EPYC).", "r²SCAN+rVV10 relaxation in VASP, 6 runs (98 to 103 atoms): 208 to 470 s each on 16 vCPUs (AMD EPYC, Intel Xeon).", "r²SCAN response to a field in VASP, 4 runs (98 to 103 atoms): 832 to 1,337 s each on 16 vCPUs (AMD EPYC, Intel Xeon).", "r²SCAN response to a field in VASP (again, by damped steps, as the Born charges had missed their sum rule) (103 atoms): 1,535 s on 16 vCPUs (AMD EPYC).", "r²SCAN+rVV10 force constants in VASP, 4 runs (98 to 103 atoms): 454 to 701 s each on 16 vCPUs (AMD EPYC, Intel Xeon).", "r²SCAN+rVV10 elastic constants in VASP, 6 runs (98 to 103 atoms): 600 to 706 s each on 16 vCPUs (AMD EPYC, Intel Xeon).", "HSE06 levels in VASP, 4 runs (98 to 103 atoms): 85 to 200 s each on 16 vCPUs (AMD EPYC, Intel Xeon).", "r²SCAN optical spectrum in VASP, 4 runs (98 to 103 atoms): 466 to 618 s each on 16 vCPUs (AMD EPYC, Intel Xeon)."]}